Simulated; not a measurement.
{"formula": "Ba2Ag6Zn3", "space_group": "P-62m", "property": "orbital make-up of the electronic states", "method": {"name": "r²SCAN, with Löwdin's projections of the states", "program": "our DFT code", "known_error": "In our tests on 61 crystals, our DFT code and VASP agreed within 0.05 eV on a centre and 1 point on a share nine times in ten, but another choice of orbitals often changes a share by 10 to 60% of itself, and typically moves a centre by 0.1 eV, or by 0.3 for an early metal's d and 0.7 for a metal's p."}, "notes": ["Our DFT code projects the states on free atoms' orbitals, made orthogonal by Löwdin's method, and our own script averages over energy, so counts and shares are approximate.", "A shell's centre is the mean energy of the middle 80% of its filled states, over all its element's atoms, and its marks are the means around their 10% and 90% points. Its count includes its share of the bonds, so a formally empty shell has one too.", "In our tests against measurement (in arXiv:1505.05245 and arXiv:2007.11150), r²SCAN put the d states of Zn and Cd 1.6 to 3.2 eV too high.", "Energies are from the Fermi level, and states are counted down to −12 eV, or −17 for Ba 5p and Zn 3d. A shell may have gaps between its marks, so its centre is a mean and needn't be a level. Weight in a distant band can pull a mark far out, and the centre too.", "Densities of states are of both spins, and are converged to about 5%, except beside narrow peaks and in dips. Those at the Fermi level are averaged over about 0.1 eV, so beside a steep edge they take in its tail.", "The empty d shell of Ba is projected on for the shares, and not for the counts.", "The d shell of Ba is wide enough to take in part of the neighbours' states, so its weight at the Fermi level can be too high.", "These states are calculated without spin–orbit coupling, which would split Ba 5p."], "caution": "Some of these results are doubtful; see the notes after them.", "values": {"filled_shells": {"Ba 5p": {"electrons_per_atom": 6.0, "centre_eV": -13.88, "lower_mark_eV": -14.0, "upper_mark_eV": -13.8}, "Ag 4d": {"electrons_per_atom": 9.9, "centre_eV": -4.86, "lower_mark_eV": -5.9, "upper_mark_eV": -4.0}, "Zn 3d": {"electrons_per_atom": 10.0, "centre_eV": -7.55, "lower_mark_eV": -7.6, "upper_mark_eV": -7.3}}, "states_at_the_fermi_level_per_eV_per_atom": 0.36, "mean_states_per_eV_per_atom_in_ranges_from_the_fermi_level": {"−1.5 to 0 eV": 0.31, "−0.3 to 0 eV": 0.33, "0 to 0.3 eV": 0.37, "0 to 1.5 eV": 0.53}, "shares_at_the_fermi_level_percent": {"Ba 5d": 33, "Ag 4d": 4, "the rest": 62}, "states_at_the_fermi_level_per_eV_per_atom_of_its_element": {"Ba 5d": 0.66, "Ag 4d": 0.029, "Zn 3d": 0.005}}, "structure": {"cell": {"a": 8.122, "c": 4.491}, "sites": [["Ba", "2c", "1/3", "2/3", 0], ["Ag", "3f", 0.1968, 0, 0], ["Ag", "3g", 0.7149, 0, 0.5], ["Zn", "3g", 0.3679, 0, 0.5]], "relaxed_in": "r²SCAN", "starting_structure": "a calculated one from the Alexandria database"}, "ground_state": {"method": "r²SCAN", "program": "our DFT code", "energy_above_hull_meV_per_atom": 90, "magnetic_order": "none"}, "notes_on_the_results": {"notes": ["Within 1.5 eV of the Fermi level the density of states, per eV and atom and averaged over about 0.1 eV, is highest (0.64) at +0.65 eV. Within 1.5 eV of the Fermi level it is lowest (0.26) at −1.10 eV.", "The rest of the states lies in shells that aren't named, such as most elements' outer s, or in no orbital, as between the atoms. At the Fermi level it is so large that the named shells are a poor description. Most metals' empty p shells aren't projected on, so their neighbours' counts and shares take in part of that weight."]}, "run_times": {"this_property": ["Our DFT code, r²SCAN single point with density of states, 2 runs (11 atoms, 200 k-points, 1,500-point k-mesh for the density of states): 28 to 29 s each on 16 vCPUs (AMD EPYC).", "Of these, the runs added for the analysis of the shells (methods run: r²SCAN) used 7.7 vCPU-minutes.", "Of these, the runs added for the analysis of the Fermi level (methods run: r²SCAN) used 7.5 vCPU-minutes.", "A calculation may also rest on runs that weren't added for it."]}}